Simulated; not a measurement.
{"formula": "Ba2P6O17", "space_group": "P2_1/c", "property": "band gap", "method": {"name": "HSE06, without phonons or spin–orbit coupling, but for the values that name the coupling", "program": "dft"}, "notes": ["HSE06's band edges were sought on its k-mesh, at points where the ground state's bands lie at or near their edges, and where its own levels pointed to a narrower gap. So a place that symmetry doesn't fix is usually taken from those bands, and is only rough.", "Coordinates of k are in the reciprocal axes of the conventional cell."], "caution": "The crystal's structure or ground state is in some doubt; see the notes after the results.", "values": {"band_gap_eV": 7.07, "gap_type": "indirect", "valence_top_at": "near k = (0.19, 0, −0.46)", "conduction_bottom_at": "Γ", "least_direct_gap_eV": 7.12, "least_direct_gap_at": "Γ", "band_gap_with_spin_orbit_eV": 7.07}, "structure": {"cell": {"a": 6.467, "b": 18.628, "c": 8.005, "beta": 109.6}, "sites": [["Ba", "4e", 0.418, 0.0773, 0.6535], ["P", "4e", 0.0155, 0.0314, 0.1879], ["P", "4e", 0.1581, 0.682, 0.0272], ["P", "4e", 0.1861, 0.6711, 0.4083], ["O", "2a", 0, 0, 0], ["O", "4e", -0.0393, 0.6362, 0.975], ["O", "4e", -0.0136, 0.6177, 0.3504], ["O", "4e", 0.0708, 0.7374, 0.4604], ["O", "4e", 0.1858, 0.5126, 0.2736], ["O", "4e", 0.2387, 0.0158, 0.3159], ["O", "4e", 0.2407, 0.6945, 0.2403], ["O", "4e", 0.3534, 0.6656, 0.9781], ["O", "4e", 0.381, 0.645, 0.5494]], "relaxed_in": "r²SCAN", "starting_structure": "a calculated one from the Materials Project"}, "ground_state": {"method": "r²SCAN", "program": "dft", "energy_above_hull_meV_per_atom": 28, "band_gap_eV": 6.02, "magnetic_order": "none"}, "notes_on_the_results": {"notes": ["Spin–orbit coupling doesn't change the gap in r²SCAN on this structure, and so is taken not to change HSE06's.", "The remaining notes are on the crystal's structure and ground state.", "The crystal's relaxation moved far from the starting structure.", "The crystal lies 28 meV per atom above another structure of this formula, one from the Materials Project in space group P2_1."], "on_the_method": {"known_error": "In our tests on 19 crystals other than halides to which it gave over 6 eV, HSE06 missed the measured gap, mostly an edge of absorption, by 0.65 eV on average, and was usually too narrow."}}, "run_times": {"this_property": ["HSE06 single point with band energies (50 atoms, 9 k-points, bands at 8 k-points): 48 s on 32 vCPUs (Intel Xeon).", "r²SCAN+SOC single point with band energies (50 atoms, 10 k-points, with a search for the band edges over many further k-points): 64 s on 16 vCPUs (Intel Xeon).", "Together these used 43 vCPU-minutes.", "Of these, the runs added for a study of the band edges with spin–orbit coupling (methods run: r²SCAN+SOC) used 17 vCPU-minutes.", "A calculation may also rest on runs that weren't added for it."]}}